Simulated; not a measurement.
{"material": "amorphous SiO₂/largely crystalline HfO₂ with an oxide layer of 75% Tb and 25% P", "family": "dipole layers between amorphous silica and largely crystalline hafnia", "design": {"dopant": "Tb", "codopant": "P", "share": 25}, "added_cations_1e14_per_cm2": {"P": 1.81, "Tb": 5.44}, "method": "Learned potentials made this structure. NEP89 quenched the two films, and PET-MAD relaxed them, and then, with every mass set to 25 u, melted the middle of the stack at 5000 K, held it at 3200 K for 4.5 ps, cooled it to 1400 K in 9 ps and then to 100 K, and relaxed it. r²SCAN in our DFT code at 500 eV (PAW, Γ point, dipole correction) then relaxed it for up to 12 steps, towards 0.12 eV/Å. Atoms tagged 0 stayed where the potentials put them, and those tagged 2 moved as one body. The undoped stacks' and crystalline oxides' values were calculated beforehand in our DFT code, with the same PAW files. A threshold shift is the vacuum step of a blank, which is the same stack with a layer of HfO₂, less this stack's. The learned potential is poor for open 4f shells, so it melted Y in place of Tb, and only the DFT relaxation tells the two apart. There Tb is trivalent, with its 4f electrons held in the core, so their levels are left out of the gap. In trials with P alone, no chain of bonds joined the silica to the hafnia in 3 of 16 cells. The shift of such a cell is that of two separate faces with the oxide between them, and not of a bonded gate stack.", "check_against_measurements": "This method missed its check: for six elements, differences between mean shifts were 0.32 V off, where 0.25 was allowed and predicting no change gives 0.44. That supports a large change's direction, and not its size. The other quantities are unchecked. No measured shift was compared for P. No measured shift was compared for Tb.", "limits": "There is no silicon channel, gate metal or fixed charge, and the layer was put at the interface by hand. The potentials have no explicit long-range electrostatics. PET-MAD's energies favour large dipoles more than r²SCAN's do, so it probably exaggerates differences between layers. The slab's free faces can set its gap. The melt's height is fixed by an assumed volume for each oxide, which the added thickness mostly repeats.", "note": "This is one small glass. Its step scatters from glass to glass by 0.6 to 1.2 V, depending on the layer, so only the mean of many is a prediction. A state's shares are as our DFT code divides it among the atoms, and another division would give other shares.", "caution": "Some of these results are doubtful; see the notes after them.", "zero_of_the_shifts": "The blank only adds HfO₂ to HfO₂, which should shift nothing, yet its vacuum step lies 0.26 ± 0.05 V from that of the stack with no layer, for an unknown cause. So the zero of these shifts is unsure by about that much, and those from the blank were mostly more negative than the measured ones.", "threshold_shift_of_all_cells_V": {"mean": -0.314, "standard_error": 0.079, "cells": 126, "mean_from_the_stack_with_no_layer": -0.048}, "r2SCAN": {"vacuum_step_hafnia_less_silica_eV": -1.205, "slab_gap_eV": 4.464, "highest_filled_state_shares": {"O": 0.95, "Si": 0.0, "Hf": 0.03, "Tb": 0.02, "P": 0.0}, "lowest_empty_state_shares": {"O": 0.39, "Si": 0.0, "Hf": 0.61, "Tb": 0.0, "P": 0.0}, "threshold_shift_V": -0.288, "largest_force_left_eV_per_angstrom": 0.067, "dopants": {"P": {"effective_coordination_number": 3.97, "oxygen_bond_angstrom": 1.54, "share_of_its_oxygens_on_Si": 0.0, "share_of_its_oxygens_on_Hf": 0.38}, "Tb": {"effective_coordination_number": 5.27, "oxygen_bond_angstrom": 2.285, "share_of_its_oxygens_on_Si": 0.07, "share_of_its_oxygens_on_Hf": 0.7}}, "Si_O_Si_bridges": 47, "oxygens_on_one_Si": 2, "O_O_bonds": 0}, "HSE06_on_that_structure": {"vacuum_step_hafnia_less_silica_eV": -1.279, "slab_gap_eV": 5.536}, "structure_from_the_learned_potentials": {"cell_angstrom": [10.5, 10.5, 30.0], "elements": "O Si Si O O Si Si O O Si O O Si O O O O O Si O O O O O O O O O Si O O Si O O O Si Si O O O Si O O O Si O O Si O O Si Si Si O Si O O O O Si O O Si Si Si O Si Si O O O O Hf Hf O Hf Hf O O O Hf Hf O O O O O O O O O O Hf O O O Hf Hf Hf O O O O O O Hf O Hf O O O O O O O O O Hf Hf Hf O O O Hf O O O Hf O O Hf Hf Hf O O Hf O O Hf O O Hf O Hf O O O O O O O O O Tb O P O Tb O O P O Tb Tb Tb Tb", "tags": "1000101111101001001100001010101011101111000010000101110001101010001001101211121122121222121222211212211122211212112222212111111212112122221111221111111111111111111111", "positions_angstrom": [[10.327, 0.034, 10.259], [2.773, 7.508, 6.299], [5.548, 6.995, 7.103], [3.584, 1.217, 8.044], [2.586, 1.853, 10.304], [3.217, 6.475, 8.81], [10.407, 4.901, 10.782], [2.666, 2.68, 12.722], [4.144, 10.219, 10.265], [4.531, 9.887, 11.825], [8.232, 2.544, 9.409], [2.497, 7.604, 7.899], [2.28, 1.16, 13.275], [8.548, 8.969, 6.141], [0.393, 4.509, 6.878], [10.216, 8.791, 12.281], [6.854, 7.806, 7.615], [10.115, 5.268, 9.241], [3.881, 1.166, 9.607], [4.562, 8.29, 11.983], [9.142, 8.653, 8.712], [6.147, 5.694, 6.342], [2.276, 0.732, 5.912], [8.913, 0.657, 7.678], [1.262, 4.05, 10.952], [10.33, 0.14, 5.534], [0.827, 0.686, 12.68], [8.212, 4.478, 7.585], [10.173, 10.359, 11.89], [4.796, 1.503, 5.762], [9.135, 4.081, 11.358], [2.027, 4.667, 6.832], [3.116, 6.676, 10.384], [8.692, 0.258, 12.371], [5.202, 2.056, 9.947], [0.05, 9.358, 9.132], [5.287, 3.678, 9.782], [3.452, 0.129, 12.793], [6.013, 10.423, 12.21], [2.053, 7.833, 12.367], [6.69, 4.342, 7.042], [7.545, 0.778, 5.418], [4.416, 7.71, 6.147], [2.776, 3.269, 6.422], [7.321, 0.624, 11.6], [5.593, 3.934, 8.185], [2.401, 5.958, 5.864], [9.656, 5.201, 7.693], [9.346, 6.672, 7.082], [7.262, 2.226, 11.826], [8.824, 0.057, 6.146], [2.625, 3.233, 11.162], [0.677, 7.734, 11.541], [0.84, 8.214, 9.989], [1.202, 10.078, 6.239], [2.55, 5.073, 8.32], [4.798, 6.534, 8.464], [0.04, 6.261, 11.62], [3.906, 4.091, 10.566], [6.364, 1.635, 6.175], [6.582, 4.317, 10.524], [6.475, 1.238, 7.757], [7.839, 3.32, 10.797], [3.366, 1.736, 6.529], [7.773, 1.135, 8.741], [0.888, 9.844, 7.83], [3.444, 7.104, 11.922], [8.456, 7.984, 7.407], [6.737, 3.186, 5.93], [3.776, 5.921, 12.918], [7.437, 0.193, 10.018], [1.851, 8.677, 5.646], [4.58, 3.314, 20.355], [4.609, 2.172, 24.156], [1.166, 6.242, 14.958], [8.06, 3.286, 20.41], [0.977, 8.583, 20.523], [2.858, 1.024, 24.58], [4.864, 10.068, 19.084], [1.091, 9.72, 18.836], [2.856, 10.09, 23.053], [6.362, 10.088, 23.051], [10.151, 8.114, 15.812], [4.609, 3.425, 22.574], [8.296, 2.121, 18.406], [6.361, 8.715, 24.521], [9.859, 8.714, 24.532], [8.12, 8.677, 22.57], [6.434, 9.724, 21.037], [2.857, 6.276, 24.582], [6.444, 7.296, 20.24], [4.609, 0.7, 22.765], [9.856, 4.834, 23.057], [8.108, 5.953, 22.762], [6.36, 1.023, 24.579], [6.27, 9.998, 16.858], [8.116, 8.581, 20.433], [4.608, 7.423, 24.153], [4.699, 8.69, 17.267], [1.101, 8.677, 22.57], [8.111, 3.427, 22.573], [9.831, 9.932, 20.791], [4.79, 4.781, 18.89], [8.728, 7.493, 18.677], [1.108, 0.704, 22.764], [2.855, 4.836, 23.06], [4.607, 5.95, 22.767], [1.11, 3.178, 20.392], [6.388, 4.529, 20.905], [6.36, 3.465, 24.527], [9.793, 2.121, 20.518], [8.111, 0.704, 22.761], [8.262, 4.824, 18.965], [9.869, 4.634, 20.968], [1.108, 3.425, 22.577], [2.854, 8.716, 24.521], [6.359, 6.275, 24.58], [8.111, 2.17, 24.155], [6.359, 4.837, 23.056], [6.438, 5.882, 18.735], [4.61, 8.675, 22.57], [2.875, 9.589, 20.834], [0.706, 4.414, 18.795], [6.339, 0.987, 18.376], [9.756, 7.404, 20.934], [1.181, 1.747, 18.766], [7.961, 10.068, 18.926], [8.11, 7.423, 24.152], [6.311, 7.362, 17.353], [9.854, 3.462, 24.531], [9.86, 0.666, 19.007], [2.859, 0.547, 19.224], [1.105, 7.424, 24.154], [2.83, 4.508, 20.732], [9.856, 6.271, 24.582], [9.859, 10.085, 23.055], [9.858, 1.02, 24.582], [1.106, 5.951, 22.766], [4.84, 8.607, 20.495], [1.441, 6.819, 19.896], [2.874, 1.972, 20.705], [10.057, 6.034, 19.45], [2.858, 3.465, 24.532], [1.108, 2.17, 24.159], [3.145, 10.439, 17.198], [2.851, 4.333, 16.65], [5.9, 2.172, 16.671], [6.362, 2.087, 20.156], [9.585, 5.706, 16.316], [2.197, 1.148, 14.907], [7.692, 3.172, 15.238], [1.005, 6.834, 17.426], [4.252, 2.033, 18.588], [3.342, 5.77, 14.993], [5.094, 3.845, 15.117], [6.351, 3.472, 15.893], [6.757, 4.549, 16.954], [3.575, 2.359, 16.407], [4.061, 7.57, 18.897], [9.83, 0.083, 17.013], [0.25, 6.684, 16.078], [3.659, 7.684, 15.975], [8.19, 8.823, 17.031], [2.712, 5.623, 18.522], [8.931, 3.781, 17.013], [1.209, 9.818, 16.36]]}, "structure_after_r2SCAN": {"cell_angstrom": [10.5, 10.5, 30.0], "elements": "O Si Si O O Si Si O O Si O O Si O O O O O Si O O O O O O O O O Si O O Si O O O Si Si O O O Si O O O Si O O Si O O Si Si Si O Si O O O O Si O O Si Si Si O Si Si O O O O Hf Hf O Hf Hf O O O Hf Hf O O O O O O O O O O Hf O O O Hf Hf Hf O O O O O O Hf O Hf O O O O O O O O O Hf Hf Hf O O O Hf O O O Hf O O Hf Hf Hf O O Hf O O Hf O O Hf O Hf O O O O O O O O O Tb O P O Tb O O P O Tb Tb Tb Tb", "tags": "1000101111101001001100001010101011101111000010000101110001101010001001101211121122121222121222211212211122211212112222212111111212112122221111221111111111111111111111", "positions_angstrom": [[10.297, 0.047, 10.235], [2.773, 7.508, 6.299], [5.548, 6.995, 7.103], [3.584, 1.217, 8.044], [2.594, 1.906, 10.282], [3.217, 6.475, 8.81], [10.416, 4.94, 10.788], [2.727, 2.71, 12.69], [4.161, 10.236, 10.195], [4.529, 9.905, 11.75], [8.25, 2.538, 9.408], [2.497, 7.604, 7.899], [2.274, 1.186, 13.172], [8.548, 8.969, 6.141], [0.393, 4.509, 6.878], [10.358, 8.864, 12.334], [6.854, 7.806, 7.615], [10.115, 5.268, 9.241], [3.89, 1.205, 9.596], [4.594, 8.314, 11.908], [9.142, 8.653, 8.712], [6.147, 5.694, 6.342], [2.276, 0.732, 5.912], [8.913, 0.657, 7.678], [1.294, 4.125, 10.973], [10.33, 0.14, 5.534], [0.788, 0.84, 12.584], [8.212, 4.478, 7.585], [10.178, 10.399, 11.865], [4.796, 1.503, 5.762], [9.165, 4.086, 11.361], [2.027, 4.667, 6.832], [3.078, 6.702, 10.361], [8.67, 0.187, 12.352], [5.215, 2.077, 9.962], [0.05, 9.358, 9.132], [5.312, 3.696, 9.781], [3.387, 0.106, 12.663], [5.98, 10.475, 12.203], [2.116, 7.748, 12.398], [6.69, 4.342, 7.042], [7.545, 0.778, 5.418], [4.416, 7.71, 6.147], [2.776, 3.269, 6.422], [7.316, 0.629, 11.59], [5.593, 3.934, 8.185], [2.401, 5.958, 5.864], [9.656, 5.201, 7.693], [9.346, 6.672, 7.082], [7.308, 2.227, 11.822], [8.824, 0.057, 6.146], [2.65, 3.288, 11.139], [0.736, 7.753, 11.562], [0.868, 8.252, 10.013], [1.202, 10.078, 6.239], [2.55, 5.073, 8.32], [4.798, 6.534, 8.464], [0.008, 6.317, 11.611], [3.926, 4.13, 10.524], [6.364, 1.635, 6.175], [6.616, 4.319, 10.516], [6.475, 1.238, 7.757], [7.872, 3.325, 10.793], [3.366, 1.736, 6.529], [7.773, 1.135, 8.741], [0.888, 9.844, 7.83], [3.517, 7.096, 11.868], [8.456, 7.984, 7.407], [6.737, 3.186, 5.93], [4.016, 5.863, 12.707], [7.419, 0.195, 10.012], [1.851, 8.677, 5.646], [5.065, 3.025, 19.932], [5.042, 1.802, 23.727], [1.574, 5.846, 14.693], [8.494, 2.945, 19.987], [1.403, 8.24, 20.091], [3.29, 0.653, 24.151], [5.292, 9.771, 18.674], [1.539, 9.358, 18.384], [3.288, 9.719, 22.624], [6.794, 9.718, 22.622], [10.57, 7.748, 15.446], [5.041, 3.054, 22.145], [8.705, 1.733, 17.972], [6.793, 8.345, 24.092], [10.292, 8.344, 24.103], [8.552, 8.306, 22.14], [6.855, 9.378, 20.607], [3.289, 5.906, 24.152], [6.798, 6.969, 19.76], [5.041, 0.33, 22.336], [10.289, 4.464, 22.628], [8.541, 5.582, 22.332], [6.792, 0.653, 24.15], [6.66, 9.726, 16.435], [8.488, 8.218, 19.979], [5.041, 7.052, 23.724], [5.03, 8.487, 16.86], [1.533, 8.306, 22.14], [8.544, 3.056, 22.143], [10.252, 9.577, 20.353], [5.318, 4.539, 18.516], [8.924, 7.02, 18.196], [1.54, 0.333, 22.335], [3.288, 4.465, 22.63], [5.04, 5.58, 22.337], [1.524, 2.823, 19.972], [6.85, 4.156, 20.526], [6.793, 3.094, 24.098], [10.21, 1.767, 20.084], [8.543, 0.333, 22.332], [8.716, 4.417, 18.489], [10.293, 4.289, 20.53], [1.54, 3.055, 22.148], [3.287, 8.345, 24.092], [6.791, 5.904, 24.151], [8.543, 1.8, 23.726], [6.791, 4.466, 22.627], [6.971, 5.633, 18.181], [5.042, 8.305, 22.14], [3.291, 9.272, 20.425], [1.156, 4.041, 18.393], [6.776, 0.677, 17.95], [10.145, 7.08, 20.392], [1.596, 1.386, 18.364], [8.372, 9.681, 18.487], [8.543, 7.052, 23.723], [6.572, 7.053, 16.804], [10.287, 3.092, 24.102], [10.277, 0.297, 18.59], [3.292, 0.254, 18.843], [1.538, 7.053, 23.725], [3.286, 4.176, 20.304], [10.288, 5.9, 24.152], [10.291, 9.714, 22.626], [10.291, 0.649, 24.153], [1.539, 5.581, 22.336], [5.24, 8.289, 20.068], [1.848, 6.453, 19.572], [3.298, 1.644, 20.304], [10.471, 5.67, 18.965], [3.291, 3.095, 24.103], [1.54, 1.799, 23.73], [3.605, 10.215, 16.794], [3.332, 4.105, 16.367], [6.302, 1.909, 16.278], [6.799, 1.749, 19.736], [9.902, 5.35, 15.874], [2.272, 1.067, 14.787], [8.064, 2.814, 14.766], [1.236, 6.409, 17.157], [4.682, 1.757, 18.206], [3.762, 5.601, 14.789], [5.484, 3.549, 14.688], [6.746, 3.164, 15.44], [7.2, 4.256, 16.462], [3.964, 2.112, 16.065], [4.373, 7.352, 18.458], [10.218, -0.298, 16.616], [0.593, 6.309, 15.743], [3.755, 7.651, 15.619], [8.566, 8.505, 16.543], [3.183, 5.322, 18.247], [9.356, 3.358, 16.526], [1.675, 9.464, 15.993]]}, "notes_on_the_results": {"known_limit": "Where our DFT code holds a lanthanide's 4f shell in the core, it uses pslibrary's PAW files with an added f projector. That projector was set by agreement with VASP, so a repeat in VASP isn't wholly independent. "}, "run_times": ["melt and quench of 2 cells with the learned potential PET-MAD, 64 runs (166 atoms): 2,420 to 5,360 s each on 4 vCPUs (AMD EPYC, Intel Xeon).", "r²SCAN relaxation in our DFT code, 128 runs (166 atoms): 146 to 1,028 s each on 16 vCPUs (AMD EPYC, Intel Xeon).", "HSE06 single point in our DFT code, 4 runs (166 atoms): 544 to 955 s each on 16 vCPUs (AMD EPYC, Intel Xeon)."]}